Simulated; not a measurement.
{"formula": "Mg2Pd5GeSi2", "space_group": "P4/mbm", "property": "band gap", "method": {"name": "HSE06, without phonons or spin–orbit coupling", "program": "dft", "known_error": "In our tests HSE06 closed several narrow gaps, of up to 0.3 eV, and an optical one of 0.75 eV. A zero can also be false where the real crystal has a lower symmetry."}, "structure": {"cell": {"a": 9.632, "c": 3.38}, "sites": [["Mg", "4g", 0.1701, 0.6701, 0], ["Pd", "2c", 0, 0.5, 0.5], ["Pd", "8j", 0.0745, 0.2021, 0.5], ["Ge", "2a", 0, 0, 0], ["Si", "4g", 0.3708, 0.8708, 0]], "relaxed_in": "r²SCAN", "starting_structure": "a calculated one from the Alexandria database"}, "values": {"band_gap_eV": 0.0}, "ground_state": {"method": "r²SCAN", "program": "dft", "energy_above_hull_meV_per_atom": 98, "band_gap_eV": 0.0, "magnetic_order": "none"}, "run_times": {"this_property": ["HSE06 single point with band energies (20 atoms, 72 k-points, bands at 9 k-points): 1.7 min on 16 vCPUs (Intel Xeon)."]}}